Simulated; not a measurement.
{"formula": "NaHBrCl", "space_group": "Cm", "property": "refractive index and optical absorption", "method": {"name": "r²SCAN+rVV10 by independent particles, moved to HSE06's gap, without excitons, local fields, phonons or spin–orbit coupling", "program": "dft", "known_error": "In our tests on 54 crystals with direct gaps over 1.2 eV, it missed the refractive index measured below the gap by 3% on average, while Abbe numbers were about a quarter too high, and absorption near the edge was often only half the measured."}, "notes": ["The onsets rest on HSE06's gap, which is too narrow in such halides, and leave out excitons, which lower a real edge and so take back part of that error. In our tests on five, that gap lay from 1.5 eV under the measured edge of absorption to 0.3 above it.", "The remaining notes are on the crystal's structure and ground state.", "The gap of a halide in r²SCAN+rVV10 is typically 25 to 35% too narrow, by our tests."], "caution": "Some of these results are doubtful; see the notes after them.", "structure": {"cell": {"a": 6.99, "b": 4.489, "c": 6.889, "beta": 122.17}, "sites": [["Na", "2a", 0, 0, 0], ["H", "2a", 0.5032, 0, 0.4706], ["Br", "2a", 0.5125, 0, 0.7439], ["Cl", "2a", 0.4807, 0, 0.2511]], "relaxed_in": "r²SCAN+rVV10", "starting_structure": "a calculated one from the Alexandria database"}, "values": {"refractive_index_at_long_wavelengths": 1.67, "electronic_permittivity": 2.8, "refractive_index_at_589_nm": 1.7, "refractive_index_at_589_nm_by_polarisation": {"nearly perpendicular to the bc plane": 1.59, "along b": 1.59, "at 3° from c": 1.9}, "birefringence_at_long_wavelengths": 0.289, "birefringence_at_589_nm": 0.314, "abbe_number": 36, "onset_of_direct_absorption_at_1_per_μm_eV": 5.91, "onset_above_band_gap_eV": 0.09, "onset_of_direct_absorption_at_10_per_μm_eV": 6.56, "direct_absorption_at_589_nm_per_μm": 0, "efficiency_of_an_ideal_solar_cell_0.5_μm_thick_by_direct_absorption_percent": 0.0}, "ground_state": {"method": "r²SCAN+rVV10", "program": "dft", "energy_above_hull_meV_per_atom": 41, "magnetic_order": "none"}, "notes_on_the_results": {"notes": ["Every transition is moved up by 0.59 eV, which makes the least direct gap 5.82 eV, as in HSE06. That is also its band gap.", "The transition across r²SCAN+rVV10's least direct gap, at Γ, is allowed: its Kane energy 2|p|²/m is 2.62 eV, as a mean over polarisations. Another strong transition lies only 0.13 eV higher, and isn't counted.", "Some polarisation reaches 1 per μm at 5.84 eV, and at 6.13 eV all of them do, a spread of 0.29 eV. The first polarisation lies at 23° from a and the last at 60° from a, 83° apart.", "Up to 13 eV, the mean ε₂, smoothed by 0.1 eV, has peaks of 5.7 at 7.0 eV and 4.5 at 10.0 eV.", "Spin–orbit coupling, which is left out, narrows the least direct gap by 0.11 eV, and may move the onsets by as much.", "The remaining notes are on the crystal's structure and ground state.", "The crystal's relaxation moved far from the starting structure."]}, "run_times": {"this_property": ["HSE06 single point with band energies (4 atoms, 63 k-points, bands at 5 k-points): 10 s on 16 vCPUs (Intel Xeon).", "r²SCAN+rVV10 single point with independent-particle optics (4 atoms, 196 k-points, 30 bands, k·p interpolation between the k-points): 31 s on 4 vCPUs (Intel Xeon).", "r²SCAN+rVV10 single point with independent-particle optics (4 atoms, 196 k-points, 1 k-point for the optics, 11 empty bands): 24 s on 4 vCPUs (Intel Xeon).", "Together these used 6.3 vCPU-minutes."]}}